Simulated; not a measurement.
{"formula": "Fe3Ga", "space_group": "Pm-3m", "property": "phonon spectrum", "method": {"name": "harmonic phonons by finite displacements in r²SCAN", "program": "The DFT code for the forces and phonopy 4.13 for the interpolation, with our own scripts for the force constants and sums", "known_error": "In our tests on crystals that r²SCAN makes magnetic metals, the highest optical frequency at Γ, without any longitudinal shift, was typically 4% from the measured one and at worst 19% (12 crystals), but it gave a stable ferromagnet (hcp Co) a large imaginary mode in two programs."}, "notes": ["The force constants are from frozen waves at 4 distinct wavevectors, on a superlattice that is at least 7 Å across.", "The electrons are smeared by 0.15 eV, which weakens any anomaly that comes from the Fermi surface.", "On a superlattice under 10 Å across the displacements may be off by 5% or more, since it has few of the long waves on which they rest.", "The sums over the modes are given whether or not the crystal survives to each temperature, and leave out anharmonicity, thermal expansion, the electrons' part and the spins' part.", "The k-points can move a metal's low modes far: in our tests a denser mesh raised one by half in one metal, and made a large imaginary one real in another.", "An instability that the Fermi surface causes between the calculated wavevectors could be missed, as could a weak one to a uniform strain.", "The Debye temperature is that of a Debye spectrum with the same mean frequency, and can lie far from the usual one, which rests on the sound waves.", "The dispersion's lines are in the reciprocal axes of the conventional cell, and run from Γ up to the wave that doubles the primitive cell. A point with * is interpolated, which is least sure for the lowest branches, and can make a real mode imaginary. On a superlattice under 10 Å across, a low mode with * can be off by half or more, as one was in our test of HfVGe.", "The remaining notes are on the crystal's structure and ground state.", "r²SCAN can give a metal moments that are too large, or that the real one lacks, and can choose the wrong order."], "caution": "The crystal's structure or ground state is in some doubt; see the notes after the results.", "values": {"has_imaginary_modes": false, "highest_frequency_cm-1": 314, "optical_frequencies_at_gamma_cm-1": [202, 202, 202, 244, 244, 244, 308, 308, 308], "frequencies_at_zone_boundary_cm-1": {"M": [122, 139, 139, 154, 194, 212, 226, 226, 256, 262, 262, 272], "R": [137, 137, 137, 140, 140, 164, 164, 164, 297, 314, 314, 314], "X": [156, 156, 163, 163, 191, 202, 207, 208, 260, 260, 268, 268]}, "dispersion_cm-1": {"(ζ, 0, 0)": {"ζ = 0": [0, 0, 0, 202, 202, 202, 244, 244, 244, 308, 308, 308], "ζ = 1/8*": [45, 45, 51, 201, 201, 201, 239, 243, 243, 300, 304, 304], "ζ = 1/4*": [89, 89, 102, 197, 197, 200, 227, 244, 244, 278, 294, 294], "ζ = 3/8*": [127, 127, 152, 184, 184, 199, 214, 244, 250, 250, 280, 280], "ζ = 1/2": [156, 156, 163, 163, 191, 202, 207, 208, 260, 260, 268, 268]}, "(ζ, ζ, 0)": {"ζ = 0": [0, 0, 0, 202, 202, 202, 244, 244, 244, 308, 308, 308], "ζ = 1/8*": [32, 64, 91, 197, 202, 203, 234, 242, 243, 297, 299, 301], "ζ = 1/4*": [68, 121, 170, 181, 189, 202, 209, 236, 252, 275, 281, 281], "ζ = 3/8*": [104, 152, 156, 169, 176, 204, 229, 230, 252, 262, 263, 273], "ζ = 1/2": [122, 139, 139, 154, 194, 212, 226, 226, 256, 262, 262, 272]}, "(ζ, ζ, ζ)": {"ζ = 0": [0, 0, 0, 202, 202, 202, 244, 244, 244, 308, 308, 308], "ζ = 1/8*": [54, 54, 117, 196, 196, 207, 230, 241, 241, 294, 294, 296], "ζ = 1/4*": [102, 102, 175, 175, 197, 198, 219, 219, 220, 284, 287, 287], "ζ = 3/8*": [133, 133, 150, 150, 160, 172, 178, 178, 282, 298, 304, 304], "ζ = 1/2": [137, 137, 137, 140, 140, 164, 164, 164, 297, 314, 314, 314]}}, "density_of_states": {"bin_width_cm-1": 20, "percent_of_modes": [0, 0, 1, 1, 2, 4, 6, 9, 12, 14, 8, 8, 9, 11, 12, 2]}, "mean_frequency_cm-1": 205, "mean_frequency_by_element_cm-1": {"Fe": 211, "Ga": 189}, "debye_temperature_of_the_mean_frequency_K": 394, "widest_gap_cm-1": 0, "zero_point_energy_meV_per_atom": 38.2, "vibrational_free_energy_meV_per_atom": {"50 K": 38, "100 K": 36, "200 K": 22, "298 K": -1, "600 K": -116, "1000 K": -328}, "vibrational_entropy_J_per_K_mol_atoms": {"50 K": 1.3, "100 K": 6.9, "200 K": 18.8, "298 K": 27.5, "600 K": 44.2, "1000 K": 56.7}, "isochoric_heat_capacity_J_per_K_mol_atoms": {"50 K": 3.8, "100 K": 12.9, "200 K": 20.7, "298 K": 22.9, "600 K": 24.4, "1000 K": 24.7}, "isochoric_specific_heat_at_298_K_J_per_g_K": 0.386, "mean_on_site_force_constant_N_per_m": {"Fe": 158, "Ga": 161}, "rms_displacement_along_one_axis_at_298_K_Å": {"Fe": 0.07, "Ga": 0.069}, "rms_displacement_along_one_axis_at_0_K_Å": {"Fe": 0.04, "Ga": 0.038}}, "structure": {"cell": {"a": 3.642}, "sites": [["Fe", "3c", 0, 0.5, 0.5], ["Ga", "1a", 0, 0, 0]], "relaxed_in": "r²SCAN", "starting_structure": "a measured one from the Crystallography Open Database"}, "ground_state": {"method": "r²SCAN", "program": "dft", "energy_above_hull_meV_per_atom": 0, "magnetic_order": "ferromagnetic"}, "notes_on_the_results": {"notes": ["The zone's boundary is listed only where a wave doubles the cell. The softest mode there has 100% of its kinetic energy on Fe. Fe moves furthest.", "The spectrum has no gap wider than 6 cm⁻¹.", "The forces are those of its calculated ferromagnetic order at 0 K.", "The remaining notes are on the crystal's structure and ground state.", "Only estimates put some other structures of this formula higher, so one may still be lower. They rest partly on a stored DFT result in the DFT code's r²SCAN, and partly on a structure that a learned potential relaxed, and DFT didn't."]}, "run_times": {"this_property": ["r²SCAN single point (4 atoms, 3,456 k-points, spin-polarised): 13 s on 4 vCPUs (AMD EPYC).", "r²SCAN single point, 6 runs (spin-polarised): from 86 s (4 atoms, 3,456 k-points) to 3.0 min (8 atoms, 1,728 k-points) on 16 vCPUs (AMD EPYC), summing to 14 min.", "phonopy, phonon spectrum and thermal properties from given force constants (4 atoms): 1 s on 4 vCPUs (AMD EPYC).", "phonopy, phonon density of states from given force constants (4 atoms): 2 s on 4 vCPUs (AMD EPYC).", "phonopy, phonon dispersion from given force constants (4 atoms): 1 s on 4 vCPUs (AMD EPYC).", "Together these used 3.7 vCPU-hours."]}}